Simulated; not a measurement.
{"property": "core-level binding energies and their shifts (XPS)", "surface": "bare β-Si₃N₄(0001)", "species": "Ti(NMe2)4 (tetrakis(dimethylamido)titanium), adsorbed whole. Its Ti is bonded to 1 N of the surface; 3 of its N are each bonded to 1 Si of the surface.", "structure_from": "r²SCAN+rVV10 in our DFT code relaxed it, after a search with a learned potential. It's the lowest structure found in which the adsorbate stays whole, but the search also met a lower product of a reaction. In that functional it lies at -5.85 eV from the clean slab and the free adsorbate.", "series": ["Core levels after adsorption of the compounds M(NMe2)4 on bare β-Si₃N₄(0001), changing the central atom M", "Core levels after adsorption of Ti(NMe2)4 on β-Si₃N₄(0001), changing how the surface is ended"], "slab": "The slab was cut from the bulk crystal, with five atomic planes. Its lowest layers are held at the bulk's places, and their cut bonds are capped with H. Its top was annealed with the learned potential PET-MAD-S 1.6, and r²SCAN+rVV10 then chose among several forms. Here its cell has 45 Si, 64 N, 42 H, Ti and 8 C in all, on 1.50 nm², which makes 0.67 of the added species per nm². This is the cleaved face, whose threefold Si and twofold N atoms have states in the gap. The crystal's own narrow channels run straight through the slab, to its held back. The clean face is metastable, as a rearranged form of a slab of 123 atoms lies about 1.5 eV lower in r²SCAN+rVV10.", "definition": "A binding energy is the energy that takes one electron out of that atom's core shell, with the other electrons relaxed and the nuclei held, as in the main line of an X-ray photoelectron spectrum (XPS). It counts from the clean face's vacuum level, with the substrate's own lines held where they are on the clean face, as spectra are aligned in practice. A measured spectrum counts from the sample's Fermi level, and so lies several eV lower, so it's the distances between the lines here, the substrate's included, that compare with one. A shift is this line less the other, so that a positive one is a higher binding energy. Its initial-state part is the change in the depth of the shell's Kohn–Sham level without a hole, and its final-state part is the rest, which is negative where the hole is better screened. Satellites, multiplets and vibrations are left out.", "method": "Plane-wave PAW DFT in VASP 6.6.1, in r²SCAN, HSE06 and PBEsol, all on that one structure, with a cutoff of 450 eV, real-space projectors, Gaussian smearing of 0.05 eV, the Γ point, and the Coulomb kernel cut off across the vacuum. The PAW files are Si_GW, N_GW, H, Ti_sv and C. Each energy is the difference of two self-consistent total energies, with and without the hole (ΔSCF). The hole is spherical and has no spin, and the rest of the core is frozen. The runs have no spin. The electron leaves the slab. Our own classical correction turns the thin slab, with a hole in every cell, into a thick solid with one hole. It treats the hole as a charge in a layered dielectric (after Komsa and Pasquarello, Phys. Rev. Lett. 110, 095505, 2013), whose permittivity is the slab's own answer to a field in r²SCAN. With a hole the bands' fillings are held, with few or no empty bands, so VASP's warnings of too few bands and of their order are expected. The energy is minimised until a step gains under 3 meV, or for at most 16 steps (twice, if those still gain over 30), in PBEsol from the ground state's orbitals, and then in each other functional from the last one's. That aims at the state which grows out of the ground state, though where the hole pulls an empty level down, electrons can drift into it. Charges are Bader's, from critic2, and count the hole's own. They're only a rough guide to a shift, since a hole makes its atom's basin swell, and the border between two atoms of one element moves easily. So a species' gain of Bader electrons overstates what the hole draws from the slab, most of all where its atom is bonded to the surface. A bond here is a distance within about 0.4 Å of the sum of two covalent radii.", "scale": "The calculation gives only differences, so each functional is made to match one measured line of each element, which no shift depends on: Ti 2p3/2 at 453.8 eV from the Fermi level in titanium (as given by the X-Ray Data Booklet), with HSE06 made to match r²SCAN on TiCl4 gas instead; N 1s at 405.52 eV in NH3 gas (as given by Jana and Herbert, 2023); C 1s at 290.84 eV in CH4 gas (as given by Wang and Chong, 2025); Si 2p3/2 at 107.1 eV in SiH4 gas (our estimate from the 107.3 eV that Ozaki et al., 2016 give for Si 2p, which we take for the doublet's centre). ", "known_errors": "Our lab check was on OH, water and small molecules on oxides, half of them on TiO₂. r²SCAN missed 14 measured shifts between two lines of one element in one sample by 0.30 eV on average, or 11% of their mean size (HSE06 by 0.31 eV and PBEsol by 0.29 eV), and by 1.1 at most, and had the right sign in 14 of the 14 of 0.2 eV or more. It missed 4 distances between lines of unlike elements by 0.34 eV on average, or 0.16% (HSE06 by 0.26 eV and PBEsol by 0.53 eV), and by 0.5 at most. That met our own marks. It had no case like this one, with such a species on this sort of substrate, so these values' errors may be larger. A transition metal's own line in a compound is less sure: r²SCAN missed 6 measured shifts of Ti, Cr, Fe and Co between gases by 0.45 eV on average, or 18% (HSE06 by 0.30 eV). The scale of Ti is set in a metallic crystal, and carries over to other materials less well. On such scales r²SCAN's binding energies of gases were off from measurements by -0.1 to +0.1 eV for Sn, -1.2 to -0.3 eV for Ti, -1.1 to -0.3 eV for Cr, +0.3 to +0.4 eV for Fe and +0.2 to +0.9 eV for Co (at most 0.3%), and no other element was tested. A distance between such a line and another element's has that error too, and shifts between like compounds should be surer. On the molecules by which we chose the PAW files, r²SCAN's shifts differed on average from those of all-electron PySCF, whose whole core relaxes, by 0.09 eV for Ti (3%; 3 molecules; 0.10 eV in the final-state part alone), 0.04 eV for N (1%; 8 molecules; 0.02 eV in the final-state part alone), 0.05 eV for C (1%; 10 molecules; 0.03 eV in the final-state part alone) and 0.18 eV for Si (7%; 6 molecules; 0.11 eV in the final-state part alone). In tests on a few insulators and semiconductors, a line moved by 0.03 eV on average and 0.16 at most with the holes twice as far apart, at the same coverage (21 holes, in PBEsol); by 0.03 eV on average and 0.10 at most with a thicker slab (9 holes, in PBEsol); by 0.01 eV on average and 0.08 at most with a finer k-mesh (15 holes, in PBEsol); by 0.03 eV on average and 0.13 at most with a cutoff of 600 eV and exact projectors (9 holes, in r²SCAN). Between our thin slabs of one compound, the distance of the substrate's own lines from each other varies by up to about 0.4 eV (0.7 in SrTiO₃). No shift of a surface species from a free molecule was checked against measurements, and such a one also has the error of the face's vacuum level. The lines are for this coverage, and include the field of the species in the other cells. In three PBEsol tests outside metals, a quarter of the coverage moved a line by 0.14 to 0.37 eV, or 14 to 27% of the species' change to the vacuum level. A line also depends on its structure: bonds 0.02 Å shorter moved one molecule's Hf 4f by 0.22 eV.", "substrate": {"about": "Its own lines are of a hole on one atom near the clean slab's middle, which is only 3 Å under its outermost atoms, moved by their initial-state shifts to the mean of that element's atoms there.", "binding_energy_eV": {"Si 2p3/2": {"r²SCAN": 106.81, "HSE06": 106.81, "PBEsol": 106.73}, "N 1s": {"r²SCAN": 402.64, "HSE06": 402.66, "PBEsol": 402.81}}, "standard_deviation_of_those_atoms'_levels_in_r²SCAN_eV": {"Si": 0.15, "N": 0.25}, "electronic_permittivity_in_the_slab's_middle_in_r²SCAN": 4.3, "change_of_the_vacuum_level_from_the_clean_face's_in_r²SCAN_eV": -2.32}, "lines": [{"line": "Ti 2p3/2", "atom": "Ti1", "which_is": "Ti in Ti(NMe2)4, bonded to 4 N, and to N of the surface", "atoms_like_it_with_itself": 1, "bond_lengths_ang": {"N": [1.9, 2.14, 2.15, 2.17], "surface N": [2.05]}, "height_over_the_clean_face's_outermost_heavy_atom_ang": 2.0, "doubt": "Its energy was slow to settle, probably as electrons drifted into a level that the hole pulls down. So every functional's value may include some or all of that transfer, and a measured line may be split, or lie higher. ", "binding_energy_eV": {"r²SCAN": 462.61, "HSE06": 462.87, "PBEsol": 462.34}, "shifts": [{"from": "free Ti(NMe2)4's Ti bonded to 4 N", "eV": {"r²SCAN": 2.04, "HSE06": 2.31, "PBEsol": 2.03}, "initial-state_part_in_r²SCAN_eV": 3.97, "final-state_part_in_r²SCAN_eV": -1.93}], "in_r²SCAN": {"bader_charge_without_and_with_the_hole_e": [2.01, 1.67], "species'_gain_of_bader_electrons_with_the_hole": 0.61, "correction_for_the_hole's_images_already_included_eV": 2.08}}, {"line": "N 1s", "atom": "N2", "which_is": "N in Ti(NMe2)4, bonded to 2 C and Ti, and to Si of the surface", "atoms_like_it_with_itself": 3, "bond_lengths_ang": {"C": [1.48, 1.48], "Ti": [2.15], "surface Si": [1.86]}, "height_over_the_clean_face's_outermost_heavy_atom_ang": 1.5, "binding_energy_eV": {"r²SCAN": 405.29, "HSE06": 405.42, "PBEsol": 405.4}, "shifts": [{"from": "the substrate's own line", "eV": {"r²SCAN": 2.65, "HSE06": 2.76, "PBEsol": 2.59}, "initial-state_part_in_r²SCAN_eV": 2.73, "final-state_part_in_r²SCAN_eV": -0.08}, {"from": "free Ti(NMe2)4's N bonded to 2 C and Ti", "eV": {"r²SCAN": 2.45, "HSE06": 2.52, "PBEsol": 2.4}, "initial-state_part_in_r²SCAN_eV": 3.57, "final-state_part_in_r²SCAN_eV": -1.12}], "in_r²SCAN": {"bader_charge_without_and_with_the_hole_e": [-1.45, -1.31], "species'_gain_of_bader_electrons_with_the_hole": 0.22, "range_of_the_like_atoms'_initial-state_shifts_from_this_one_eV": [-0.03, 0.2], "correction_for_the_hole's_images_already_included_eV": 2.17}}, {"line": "C 1s", "atom": "C3", "which_is": "C in Ti(NMe2)4, bonded to 3 H and N", "atoms_like_it_with_itself": 6, "bond_lengths_ang": {"H": [1.09, 1.09, 1.1], "N": [1.49]}, "height_over_the_clean_face's_outermost_heavy_atom_ang": 1.9, "binding_energy_eV": {"r²SCAN": 291.33, "HSE06": 291.4, "PBEsol": 291.27}, "shifts": [{"from": "free Ti(NMe2)4's C bonded to 3 H and N (the mean of 8 such atoms, at 290.83 eV in r²SCAN, which lie from 290.77 to 290.88)", "eV": {"r²SCAN": 0.51, "HSE06": 0.54, "PBEsol": 0.47}, "initial-state_part_in_r²SCAN_eV": 1.82, "final-state_part_in_r²SCAN_eV": -1.31}], "in_r²SCAN": {"bader_charge_without_and_with_the_hole_e": [0.14, -0.87], "species'_gain_of_bader_electrons_with_the_hole": 0.19, "range_of_the_like_atoms'_initial-state_shifts_from_this_one_eV": [-0.35, 0.35], "correction_for_the_hole's_images_already_included_eV": 2.19}}, {"line": "C 1s", "atom": "C4", "which_is": "C in Ti(NMe2)4, bonded to 3 H and N", "atoms_like_it_with_itself": 2, "bond_lengths_ang": {"H": [1.09, 1.1, 1.1], "N": [1.44]}, "height_over_the_clean_face's_outermost_heavy_atom_ang": 4.7, "binding_energy_eV": {"r²SCAN": 292.6, "HSE06": 292.7, "PBEsol": 292.53}, "shifts": [{"from": "free Ti(NMe2)4's C bonded to 3 H and N (the mean of 8 such atoms, at 290.83 eV in r²SCAN, which lie from 290.77 to 290.88)", "eV": {"r²SCAN": 1.77, "HSE06": 1.85, "PBEsol": 1.73}, "initial-state_part_in_r²SCAN_eV": 2.72, "final-state_part_in_r²SCAN_eV": -0.95}], "in_r²SCAN": {"bader_charge_without_and_with_the_hole_e": [0.43, -0.72], "species'_gain_of_bader_electrons_with_the_hole": 0.25, "range_of_the_like_atoms'_initial-state_shifts_from_this_one_eV": [0.0, 0.46], "correction_for_the_hole's_images_already_included_eV": 2.49}}, {"line": "N 1s", "atom": "N5", "which_is": "N in Ti(NMe2)4, bonded to 2 C and Ti", "atoms_like_it_with_itself": 1, "bond_lengths_ang": {"C": [1.44, 1.45], "Ti": [1.9]}, "height_over_the_clean_face's_outermost_heavy_atom_ang": 3.8, "doubt": "Its energy was slow to settle, probably as electrons drifted into a level that the hole pulls down. So every functional's value may include some or all of that transfer, and a measured line may be split, or lie higher. ", "binding_energy_eV": {"r²SCAN": 404.9, "HSE06": 405.06, "PBEsol": 405.03}, "shifts": [{"from": "the substrate's own line", "eV": {"r²SCAN": 2.26, "HSE06": 2.41, "PBEsol": 2.22}, "initial-state_part_in_r²SCAN_eV": 2.47, "final-state_part_in_r²SCAN_eV": -0.21}, {"from": "free Ti(NMe2)4's N bonded to 2 C and Ti", "eV": {"r²SCAN": 2.06, "HSE06": 2.17, "PBEsol": 2.03}, "initial-state_part_in_r²SCAN_eV": 3.3, "final-state_part_in_r²SCAN_eV": -1.24}], "in_r²SCAN": {"bader_charge_without_and_with_the_hole_e": [-1.22, -1.18], "species'_gain_of_bader_electrons_with_the_hole": 0.34, "correction_for_the_hole's_images_already_included_eV": 2.33}}, {"line": "Si 2p3/2", "atom": "Si6", "which_is": "surface Si bonded to 3 N, and to N of the species", "atoms_like_it_with_itself": 3, "bond_lengths_ang": {"N": [1.63, 1.73, 1.82], "species N": [1.86]}, "height_over_the_clean_face's_outermost_heavy_atom_ang": -0.3, "binding_energy_eV": {"r²SCAN": 106.79, "HSE06": 106.86, "PBEsol": 106.7}, "shifts": [{"from": "the substrate's own line", "eV": {"r²SCAN": -0.02, "HSE06": 0.04, "PBEsol": -0.03}, "initial-state_part_in_r²SCAN_eV": 0.09, "final-state_part_in_r²SCAN_eV": -0.11}], "in_r²SCAN": {"bader_charge_without_and_with_the_hole_e": [3.03, 2.92], "range_of_the_like_atoms'_initial-state_shifts_from_this_one_eV": [-0.04, 0.12], "correction_for_the_hole's_images_already_included_eV": 2.04}}, {"line": "N 1s", "atom": "N7", "which_is": "surface N bonded to 3 Si, and to Ti of the species", "atoms_like_it_with_itself": 1, "bond_lengths_ang": {"Si": [1.81, 1.82, 1.82], "species Ti": [2.05]}, "height_over_the_clean_face's_outermost_heavy_atom_ang": -0.1, "binding_energy_eV": {"r²SCAN": 403.26, "HSE06": 403.36, "PBEsol": 403.41}, "shifts": [{"from": "the substrate's own line", "eV": {"r²SCAN": 0.62, "HSE06": 0.7, "PBEsol": 0.59}, "initial-state_part_in_r²SCAN_eV": 0.95, "final-state_part_in_r²SCAN_eV": -0.33}], "in_r²SCAN": {"bader_charge_without_and_with_the_hole_e": [-2.17, -1.7], "correction_for_the_hole's_images_already_included_eV": 2.08}}], "agreement_of_the_functionals": {"shifts_whose_sign_they_agree_on": 8, "shifts_whose_sign_they_disagree_on": 0, "other_shifts_within_0.1_eV_of_zero_in_one_or_more": 1, "their_mean_span": "0.14 eV, or 9% of the shifts' mean size"}, "clean_face's_top_atoms'_binding_energies_in_r²SCAN_eV": ["N bonded to 3 Si, 0.0 Å deep: 404.16", "Si bonded to 3 N, 0.5 Å deep: 107.24", "N bonded to 2 Si, 0.2 Å deep: 401.74", "Si bonded to 4 N, 1.6 Å deep: 106.64", "N bonded to 3 Si, 1.7 Å deep: 402.12", "N bonded to 3 Si, 1.7 Å deep: 402.98"], "structure": {"about": "In Å, with z along the outward normal. The atoms with lines are numbered, and the rest of the species and the slab's nearest atoms follow.", "cell_ang": [[13.158, 0.0, 0.0], [-6.579, 11.395, 0.0], [0.0, 0.0, 23.0]], "atoms": ["Ti1 0.00 0.00 0.00", "N2 1.98 0.67 -0.51", "C3 -2.79 0.55 -0.10", "C4 1.36 -1.08 2.69", "N5 0.49 -0.36 1.80", "Si6 -0.81 -1.67 -2.25", "N7 0.01 -0.06 -2.05", "C -1.51 -2.73 0.26", "N -0.40 -2.07 -0.48", "C 0.85 -2.79 -0.12", "H -2.46 -2.27 0.01", "H -1.54 -3.78 -0.02", "H -1.30 -2.65 1.33", "H 0.91 -2.88 0.96", "H 1.72 -2.29 -0.56", "H 0.81 -3.79 -0.57", "N -1.59 1.34 -0.48", "C -1.72 2.70 0.12", "H -3.68 1.12 -0.37", "H -2.83 -0.38 -0.69", "H -2.79 0.36 0.98", "H -0.77 3.22 0.11", "H -2.10 2.60 1.14", "H -2.44 3.27 -0.46", "C -0.36 0.57 2.53", "H 2.09 -1.67 2.13", "H 0.79 -1.76 3.34", "H 1.91 -0.39 3.34", "H -0.98 1.16 1.85", "H -1.05 0.05 3.21", "H 0.24 1.29 3.11", "C 1.86 2.08 -0.10", "C 3.16 0.10 0.18", "H 1.08 2.59 -0.68", "H 1.68 2.13 0.98", "H 2.79 2.60 -0.33", "H 3.20 -0.97 0.04", "H 4.06 0.54 -0.26", "H 3.11 0.36 1.24", "N -2.43 -1.55 -2.25", "N -0.18 -2.44 -3.65", "Si 1.81 0.07 -2.26", "Si -0.99 1.45 -2.27", "N -0.11 2.81 -2.25", "N 2.54 -1.39 -2.24", "N 0.00 -4.86 -2.21", "N -4.17 2.34 -2.20", "N 4.14 2.37 -2.19", "Si -0.70 -1.65 -5.12", "N 2.15 1.00 -3.67", "Si -3.36 -1.44 -3.61", "N -1.99 1.28 -3.66", "Si 0.48 -4.04 -3.61", "N -0.01 -0.05 -5.09", "Si 0.46 3.55 -3.62", "Si -4.92 3.73 -2.46", "Si 2.87 -2.25 -3.61", "Si -3.71 1.52 -3.61", "Si 5.71 2.31 -2.46", "N 4.14 -5.30 -2.18", "N -2.43 -1.49 -5.13", "Si 3.20 2.37 -3.61", "N 2.20 -3.86 -3.62"]}, "run_times": ["the ground state of a slab in VASP, in PBEsol and then r²SCAN and then HSE06, with its answer to a field (160 atoms): 1,504 s on 16 vCPUs (AMD EPYC).", "a core hole of a slab in VASP, in PBEsol and then r²SCAN and then HSE06, 7 runs (160 atoms): 890 to 2,318 s each on 16 vCPUs (AMD EPYC, Intel Xeon).", "a core hole of a slab in VASP, in r²SCAN and then HSE06 (160 atoms): 1,358 s on 16 vCPUs (AMD EPYC)."]}